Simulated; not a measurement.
{"material": "amorphous Ge₅Te₆₆Se₂₉", "family": "selector and phase-change alloys", "design": {"base": "Te", "second": "Se", "second_percent": 29, "third": "Ge", "third_percent": 5, "fourth": null, "fourth_percent": 0}, "nominal_atomic_percent": {"Ge": 5.0, "Se": 29.0, "Te": 66.0}, "method": "One cell of this glass. A learned potential (a NEP) made a melt of about 100 atoms at 1400 K. The DFT code then cooled it on r²SCAN+rVV10's own forces, from 1200 to 300 K at 14 K/ps under 0.3 GPa, at Γ, with large-core PAW datasets, a cutoff of 300 eV, a smearing of 0.15 eV, steps of 10 fs and a loose convergence of the electrons. It then relaxed the atoms and the volume at 0 K, with its usual datasets. One cell's values scatter about the glass's. The load was chosen to bring six trial glasses near their measured densities when a learned potential cooled them. So fast a quench leaves more disorder than a real glass has, and the composition may really crystallise or unmix. The DFT code calculated the cells in r²SCAN+rVV10 at Γ, without spin. A cell counts as relaxed if no force is over 0.15 eV/Å. A learned potential proposes how the ions follow a strain or a field, and directions in which it slides are pinned. That can leave one cell's modulus a fifth too high. The moduli are Voigt's averages, an upper bound. Neighbours are counted within 0.4 Å of the sum of their covalent radii but not across four-membered rings, and their means are over the atoms. The mean bond length averages each kind of bond's median. The formation energy is from the elements' crystals, in the same build and at the same cutoff but on their own k-meshes, with no correction. The electrons' responses are plain r²SCAN's. ε∞ and the Born charges are by perturbation theory, on a shifted 2×2×2 mesh. The spectrum is the DFT code's, of independent electrons on a 2×2×2 mesh, with the empty bands raised by HSE06's shift. Tauc's line is fitted where α is 100,000 to 400,000 per cm. The index is at 1550 nm, from that spectrum alone. The index leaves out the defects' absorption, below the Tauc gap or under 0.25 eV in r²SCAN. From that cut up to the foot of the range of Tauc's fit, or to 0.2 eV above the cut if that is higher, ε₂ is capped by a curve of Tauc's form, (1 − cut/E)², which is scaled to meet the spectrum there, so that ε₂ falls to zero with no step. That shape is a choice. The cut, and the share of ε₂ that the cap keeps, are the whole glass's. A nearly gapless cell's index can be a fifth from the others'. In plain r²SCAN this cell's gap is 0.54 eV at Γ, but 0.45 eV on the spectrum's mesh, so a gap at Γ overstates its band gap.", "check_against_measurements": "None of these values has been checked against measurements.", "atoms_in_the_cell": {"Ge": 5, "Se": 29, "Te": 66}, "density_g_per_cm3": 5.203, "youngs_modulus_gpa": null, "mean_coordination": 2.16, "mean_bond_length_angstrom": 2.643, "formation_energy_ev_per_atom": 0.076, "static_dielectric_constant": 19.806, "refractive_index": 3.713, "tauc_gap_ev": 0.96, "bulk_modulus_gpa": null, "shear_modulus_gpa": null, "electronic_dielectric_constant": 13.214, "hse06_gap_between_levels_at_gamma_ev": 0.795, "failures": [], "structure_relaxed_by_dft": {"cubic_cell_side_angstrom": 15.233, "positions_angstrom": {"Ge": [[9.124, 8.883, 8.791], [0.581, 14.204, 6.568], [0.359, 6.086, 15.007], [10.056, 1.574, 11.193], [8.639, 11.551, 6.402]], "Se": [[2.935, 14.339, 6.944], [14.907, 14.878, 1.267], [7.801, 15.181, 2.242], [14.294, 5.68, 9.339], [14.647, 0.759, 7.682], [8.018, 9.264, 6.706], [5.592, 9.263, 0.402], [5.885, 3.659, 9.903], [5.28, 10.492, 4.359], [9.767, 5.94, 5.78], [0.437, 2.755, 4.224], [7.891, 6.901, 9.313], [13.179, 15.058, 11.041], [8.056, 9.803, 12.438], [11.896, 2.92, 7.88], [10.653, 11.939, 7.624], [14.467, 12.667, 7.794], [0.617, 13.839, 4.221], [0.31, 8.478, 0.025], [10.046, 6.922, 0.801], [5.221, 0.687, 14.761], [6.427, 13.217, 12.419], [13.522, 2.56, 5.05], [13.308, 7.389, 5.19], [7.869, 11.954, 0.351], [10.192, 8.84, 2.209], [2.005, 5.1, 1.271], [5.853, 2.708, 0.381], [6.818, 5.53, 2.522]], "Te": [[3.172, 0.456, 11.361], [0.406, 12.344, 11.022], [1.865, 9.253, 13.364], [13.06, 5.401, 0.029], [4.757, 2.751, 2.824], [7.613, 6.323, 0.209], [5.192, 1.909, 8.225], [13.949, 8.18, 2.883], [6.582, 12.778, 7.46], [3.724, 4.566, 10.973], [3.297, 13.115, 9.142], [9.581, 2.432, 8.716], [5.944, 7.892, 10.731], [12.014, 5.552, 8.066], [3.249, 7.179, 2.037], [3.641, 10.564, 7.895], [14.23, 10.957, 3.248], [10.303, 14.576, 7.715], [8.826, 3.831, 2.69], [3.752, 6.895, 9.407], [2.801, 2.247, 13.481], [13.031, 11.434, 10.997], [8.191, 3.017, 5.277], [10.782, 8.196, 5.453], [13.808, 8.861, 11.591], [8.976, 10.99, 10.315], [2.109, 7.879, 4.498], [10.71, 14.296, 11.102], [5.698, 13.775, 3.216], [4.557, 11.608, 0.383], [7.645, 14.52, 15.012], [0.72, 4.843, 7.595], [7.648, 9.47, 3.065], [9.86, 3.981, 14.037], [9.019, 11.791, 3.851], [11.074, 13.516, 1.46], [14.725, 10.402, 6.681], [3.611, 13.451, 12.878], [0.184, 3.008, 12.935], [0.727, 1.903, 1.707], [7.827, 1.781, 12.456], [1.287, 9.222, 8.423], [4.189, 3.556, 6.213], [13.249, 11.937, 0.845], [1.233, 2.333, 8.551], [12.613, 2.964, 1.33], [3.166, 0.615, 2.609], [6.502, 5.07, 5.981], [11.207, 6.778, 11.356], [9.645, 10.747, 14.194], [11.951, 8.33, 13.597], [8.842, 5.5, 11.916], [0.803, 5.685, 12.452], [0.52, 13.071, 13.67], [2.161, 11.251, 1.695], [4.226, 7.991, 13.766], [4.578, 8.376, 5.625], [12.266, 15.178, 3.336], [9.916, 15.002, 4.958], [2.841, 12.2, 4.259], [13.855, 15.187, 13.593], [11.896, 2.834, 12.514], [6.324, 14.872, 5.704], [11.658, 8.73, 8.148], [7.065, 14.93, 10.709], [11.783, 4.076, 3.731]]}}, "notes_on_the_results": {"why_null": "Values of youngs_modulus_gpa, bulk_modulus_gpa and shear_modulus_gpa that aren't known to be sound are left out."}, "run_times": ["melt and quench on a learned NEP in LAMMPS, and an anneal on PET-MAD-S 1.6, of which only 4 hot melts are used here, 6 runs (100 atoms): 612 to 1,375 s each on 4 vCPUs (AMD EPYC, Intel Xeon).", "r²SCAN+rVV10 dynamics in the DFT code, for one of a quench's four stages, 16 runs (100 atoms): 167 to 290 s each on one H100.", "r²SCAN+rVV10 relaxation, 4 runs (100 atoms): 210 to 866 s each on 8 vCPUs (Intel Xeon).", "r²SCAN optical spectrum and HSE06 levels in the DFT code, 4 runs (100 atoms): 338 to 988 s each on 16 vCPUs (Intel Xeon).", "r²SCAN+rVV10 elastic constants in the DFT code, with the ions' moves proposed by the learned potential PET-MAD-S 1.6, 4 runs (100 atoms): 216 to 552 s each on 16 vCPUs (AMD EPYC, Intel Xeon).", "r²SCAN response to a field in the DFT code, 3 runs (100 atoms): 27 to 47 s each on one H100.", "r²SCAN+rVV10 force constants in the DFT code, along moves proposed by the learned potential PET-MAD-S 1.6, 3 runs (100 atoms): 172 to 439 s each on 16 vCPUs (AMD EPYC, Intel Xeon)."]}